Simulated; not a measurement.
{"formula": "Cs3Hg2CdBr9", "space_group": "P-3m1", "property": "Bader charges", "method": {"name": "r²SCAN+rVV10, with Bader's analysis of the density", "program": "our DFT code", "known_error": "In our tests on over 100 crystals, our DFT code's and VASP's mean charges of an element differed by 0.01 e in the median, and by about 0.3 e at most, in perchlorates, where our DFT code's match a calculation with all the electrons."}, "notes": ["Sites are numbered by element in the order of the structure's list, and are given only where an element's atoms differ by 0.05 e or more.", "A Bader charge is not an oxidation state: in a salt it's usually smaller, and in an alloy it also counts how the atoms share the space.", "Our own script averages the atoms' charges, and gives any maximum of the density on a bond between two like atoms of a non-metal or metalloid to those atoms.", "Electrons between the atoms, as in an electride, count as an atom's unless the density has a maximum there.", "The values leave out spin–orbit coupling."], "values": {"mean_charges_e": {"Cs": 0.87, "Hg": 0.78, "Cd": 1.08, "Br": -0.58}, "charges_of_unlike_sites_e": {"Br1": -0.54, "Br2": -0.6}, "mean_basin_volumes_Å3": {"Cs": 39.6, "Hg": 20.4, "Cd": 16.6, "Br": 36.9}}, "structure": {"cell": {"a": 7.824, "c": 9.584}, "sites": [["Cs", "1a", 0, 0, 0], ["Cs", "2d", "1/3", "2/3", 0.3336], ["Hg", "2d", "1/3", "2/3", 0.8323], ["Cd", "1b", 0, 0, 0.5], ["Br", "3e", 0.5, 0, 0], ["Br", "6i", 0.1656, 0.8344, 0.6648]], "relaxed_in": "r²SCAN+rVV10", "starting_structure": "a calculated one from the Alexandria database"}, "ground_state": {"method": "r²SCAN+rVV10", "program": "our DFT code", "energy_above_hull_meV_per_atom": 20, "magnetic_order": "none"}, "run_times": {"this_property": ["Our DFT code, r²SCAN+rVV10 single point with Bader charges (15 atoms, 243 k-points): 7 s on 16 vCPUs (AMD EPYC)."]}}